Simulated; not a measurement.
{"formula": "MnCrI4", "space_group": "C2/m", "property": "Bader charges", "method": {"name": "r²SCAN+U+rVV10 (U = 1.7 eV on Mn and 1 eV on Cr), with Bader's analysis of the density", "program": "our DFT code", "known_error": "In our tests on over 100 crystals, our DFT code's and VASP's mean charges of an element differed by 0.01 e in the median, and by about 0.3 e at most, in perchlorates, where our DFT code's match a calculation with all the electrons."}, "notes": ["A Bader charge is not an oxidation state: in a salt it's usually smaller, and in an alloy it also counts how the atoms share the space.", "Our own script averages the atoms' charges, and gives any maximum of the density on a bond between two like atoms of a non-metal or metalloid to those atoms.", "The values leave out spin–orbit coupling.", "The remaining notes are on the crystal's structure and ground state.", "In our tests on five chlorides and bromides, the gap in r²SCAN with a U was up to 1.5 eV too narrow.", "r²SCAN+U+rVV10 can choose the wrong magnetic order, or give one to a crystal that really has none."], "caution": "The crystal's structure or ground state is in some doubt; see the notes after the results.", "values": {"mean_charges_e": {"Mn": 1.21, "Cr": 1.13, "I": -0.59}, "mean_basin_volumes_Å3": {"Mn": 13.5, "Cr": 13.5, "I": 43.3}}, "structure": {"cell": {"a": 15.481, "b": 4.199, "c": 7.016, "beta": 118.48}, "sites": [["Mn", "2a", 0, 0, 0], ["Cr", "2d", 0, 0.5, 0.5], ["I", "4i", 0.123, 0, 0.4563], ["I", "4i", 0.3803, 0, 0.0557]], "relaxed_in": "r²SCAN+U+rVV10 (U = 1.7 eV on Mn and 1 eV on Cr)", "starting_structure": "a calculated one from the Alexandria database"}, "ground_state": {"method": "r²SCAN+U+rVV10", "program": "our DFT code", "energy_above_hull_meV_per_atom": 16, "magnetic_order": "ferrimagnetic", "kind_of_order_is_decided_in_this_method": false}, "notes_on_the_results": {"notes": ["The remaining notes are on the crystal's structure and ground state.", "The magnetic order is undecided, since the lowest states are too close to rank with confidence.", "The gap depends on the order: in r²SCAN+U+rVV10 and on the same k-points, another state, with opposed spins and no net moment, has a gap that is 0.14 eV wider."]}, "run_times": {"this_property": ["Our DFT code, r²SCAN+U+rVV10 single point with Bader charges (6 atoms, 192 k-points, spin-polarised): 44 s on 16 vCPUs (Intel Xeon)."]}}